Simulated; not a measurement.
{"formula": "Na4MnTeO6", "space_group": "C2", "property": "relaxed structure and formation energy", "method": {"name": "r²SCAN+U (U = 1.7 eV on Mn)", "program": "dft", "known_error": "On oxides and halides with a U in our tests, it missed measured formation enthalpies by 0.03 eV per atom and volumes by 1% on average. Its competing phases and elements may have used any of our builds. Put on one zero, their energies agreed within 0.13 meV per atom in nine of ten, but about one magnetic run in fifty ended in another state."}, "notes": ["A learned potential took the relaxation's first steps, and DFT finished it. No distortion of lower symmetry was looked for, except any that an order of spins or orbitals brings, so the crystal may be unstable against one.", "The values with spin–orbit coupling rest on a further run, with no atom moved and the spins started along c. All the others leave it out.", "The hull is built from a list of measured and predicted phases of these elements, in the same method. Most of those were relaxed by a learned potential and then loosely by DFT, which in a few left the potential's cell as it was.", "The energies of the metals with a U, and of O₂, F₂ and Cl₂, each have a shift that is fitted to measured formation enthalpies.", "A label such as Na1 counts that element's sites, in the structure's order.", "The formation energy is relative to bcc Na, Mn's fitted energy, trigonal Te and O₂'s fitted energy.", "Our list of phases has no other structure of this formula, so none was compared.", "Its gap is called direct or indirect in the zone of the magnetic cell, which is twice as large as the crystal's primitive cell and folds its bands.", "In our tests on oxides of divalent Mn or Ni, the gap in r²SCAN with a U was mostly too narrow, by up to 1.8 eV.", "r²SCAN+U can choose the wrong magnetic order, or give one to a crystal that really has none."], "structure": {"cell": {"a": 5.565, "b": 9.571, "c": 5.675, "beta": 109.84}, "sites": [["Na", "2a", 0, 0, 0], ["Na", "2a", 0, 0.3207, 0], ["Na", "2a", 0, 0.6647, 0], ["Na", "2b", 0, 0.1614, 0.5], ["Mn", "2b", 0, 0.829, 0.5], ["Te", "2b", 0, 0.4943, 0.5], ["O", "4c", 0.2036, 0.6444, 0.711], ["O", "4c", 0.2184, 0.4867, 0.2954], ["O", "4c", 0.2274, 0.3534, 0.7123]], "relaxed_in": "r²SCAN+U (U = 1.7 eV on Mn)", "before_relaxation": {"source": "a calculated one from the Open Quantum Materials Database", "space_group": "C2", "cell": {"a": 5.537, "b": 9.52, "c": 5.618, "beta": 109.74}, "sites": [["Na", "2a", 0, 0, 0], ["Na", "2a", 0, 0.3167, 0], ["Na", "2a", 0, 0.6682, 0], ["Na", "2b", 0, 0.1602, 0.5], ["Mn", "2b", 0, 0.8286, 0.5], ["Te", "2b", 0, 0.4934, 0.5], ["O", "4c", 0.2072, 0.6451, 0.7139], ["O", "4c", 0.2198, 0.4865, 0.29], ["O", "4c", 0.2294, 0.3508, 0.716]]}}, "values": {"formation_energy_eV_per_atom": -1.838, "energy_above_hull_meV_per_atom": 9, "band_gap_eV": 1.72, "gap_is_direct": false, "least_direct_gap_eV": 1.77, "density_g_per_cm3": 4.33, "volume_Å3_per_atom": 11.85, "magnetic_order": "antiferromagnetic", "kind_of_order_is_decided_in_this_method": true, "net_moment_μB_per_formula_unit": 0.0, "formation_energy_with_spin_orbit_eV_per_atom": -1.832, "band_gap_with_spin_orbit_eV": 1.72, "dimensions_of_bonding": 3, "is_polar": true, "nearest_neighbours_Å": {"Te–O": 1.95, "Mn–O": 2.2, "Na–O": 2.29}, "neighbours": {"Na1": "6 O (2 at 2.29, 2 at 2.34 and 2 at 2.66 Å) [NaO₆ octahedron, uneven bonds, angles 74 to 108°]", "Na2 and Na3": "6 O at 2.30 to 2.56 Å [NaO₆ octahedron, uneven bonds, angles 72 to 101°]", "Na4": "6 O (4 at 2.32 and 2 at 2.35 Å) [NaO₆ octahedron, angles 75 to 100°]", "Mn": "6 O (2 at 2.20, 2 at 2.22 and 2 at 2.25 Å) [MnO₆ octahedron, angles 74 to 98°]", "Te": "6 O (2 at 1.95 and 4 at 1.96 Å) [TeO₆ octahedron, angles 86 to 93°]", "O1, O2 and O3": "1 Te at 1.95 to 1.96 Å, 1 Mn at 2.20 to 2.25 Å and 4 Na at 2.29 to 2.66 Å"}, "shortest_distances_of_other_pairs_Å": {"Na–Na": 3.07, "Na–Mn": 3.18}, "lowest_mixture_of_other_formulas": [{"formula": "Na4TeO5", "space_group": "P-1", "share_of_atoms": 0.417, "formation_energy_eV_per_atom": -1.773, "structure_is_from": "the Materials Project"}, {"formula": "NaMnO2", "space_group": "Pmmn", "share_of_atoms": 0.333, "formation_energy_eV_per_atom": -2.05, "structure_is_from": "the Materials Project"}, {"formula": "Na2TeO3", "space_group": "P2_1/c", "share_of_atoms": 0.25, "formation_energy_eV_per_atom": -1.7, "structure_is_from": "the Materials Project"}], "energy_above_that_mixture_meV_per_atom": 9}, "notes_on_the_results": {"notes": ["Through their 6 O, Na1 to Na3 each share edges with 8 Na, 2 Mn and 2 Te, and corners with 2 Na (Na–O–Na 162 to 165°), 2 Mn and 2 Te. Through its 6 O, Na4 shares edges with 6 Na, 3 Mn and 3 Te, and corners with 6 Na (Na–O–Na 162 to 165°). Through its 6 O, Mn shares edges with 9 Na and 3 Te, and corners with 6 Na. Through its 6 O, Te shares edges with 9 Na and 3 Mn, and corners with 6 Na.", "Occupations of the d shells' natural orbitals, out of 1 for each spin, with U = 1.7 eV on Mn: Mn, majority 1.00 × 2, 0.99 × 3 and minority 0.10, 0.09, 0.03 × 2, 0.02."]}, "run_times": {"relaxation_and_ground_state": ["The learned potential PET-OMat, first guess at the structure, which DFT may not use (12 atoms): 10 s on 4 vCPUs (AMD EPYC).", "r²SCAN+U single point, 8 runs (spin-polarised): from 11 s (12 atoms, 36 k-points, light settings) to 23 s (24 atoms, 18 k-points, light settings) on 4 vCPUs (Intel Xeon), summing to 2.4 min.", "r²SCAN+U single point, 4 runs (spin-polarised): from 9 s (24 atoms, 24 k-points, light settings) to 24 s (24 atoms, 147 k-points) on 16 vCPUs (Intel Xeon), summing to 74 s.", "r²SCAN+U relaxation (12 atoms, 4×4×4 k-mesh, spin-polarised, 5 steps): 16 s on 16 vCPUs (Intel Xeon).", "r²SCAN+U single point with band energies, 3 runs (24 atoms, spin-polarised): from 13 s (24 k-points, bands at 13 k-points) to 99 s (147 k-points, bands at 91 k-points) on 16 vCPUs (Intel Xeon), summing to 2.5 min.", "r²SCAN+U+SOC single point with band energies (24 atoms, 24 k-points, bands at 13 k-points): 33 s on 16 vCPUs (Intel Xeon).", "Together these used 84 vCPU-minutes."]}}